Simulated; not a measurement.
{"formula": "Sc5Tl6", "space_group": "Immm", "property": "Bader charges", "method": {"name": "r²SCAN, with Bader's analysis of the density", "program": "our DFT code", "known_error": "In our tests on over 100 crystals, our DFT code's and VASP's mean charges of an element differed by 0.01 e in the median, and by about 0.3 e at most, in perchlorates, where our DFT code's match a calculation with all the electrons."}, "notes": ["Sites are numbered by element in the order of the structure's list, and are given only where an element's atoms differ by 0.05 e or more.", "A Bader charge is not an oxidation state: in a salt it's usually smaller, and in an alloy it also counts how the atoms share the space.", "Our own script averages the atoms' charges, and gives any maximum of the density on a bond between two like atoms of a non-metal or metalloid to those atoms.", "Electrons between the atoms, as in an electride, count as an atom's unless the density has a maximum there.", "The values leave out spin–orbit coupling."], "caution": "The crystal's structure or ground state is in some doubt; see the notes after the results.", "structure": {"cell": {"a": 5.035, "b": 7.004, "c": 15.194}, "sites": [["Sc", "2a", 0, 0, 0], ["Sc", "4i", 0, 0, 0.3304], ["Sc", "4j", 0.5, 0, 0.1599], ["Tl", "4h", 0, 0.2255, 0.5], ["Tl", "8l", 0, 0.2597, 0.1618]], "relaxed_in": "r²SCAN", "starting_structure": "a calculated one from the Alexandria database"}, "values": {"mean_charges_e": {"Sc": 1.39, "Tl": -1.16}, "charges_of_unlike_sites_e": {"Sc1": 1.36, "Sc2": 1.41, "Sc3": 1.38, "Tl1": -0.97, "Tl2": -1.25}, "mean_basin_volumes_Å3": {"Sc": 13.5, "Tl": 33.4}}, "ground_state": {"method": "r²SCAN", "program": "our DFT code", "energy_above_hull_meV_per_atom": 41, "magnetic_order": "antiferromagnetic", "kind_of_order_is_decided_in_this_method": false}, "notes_on_the_results": {"notes": ["The remaining notes are on the crystal's structure and ground state.", "The magnetic order is undecided, since the lowest states are too close to rank with confidence. DFT often gives a metal weak moments that the real one lacks, so this one's may not be real."]}, "run_times": {"this_property": ["Our DFT code, r²SCAN single point with Bader charges (22 atoms, 160 k-points, spin-polarised): 1.8 min on 16 vCPUs (Intel Xeon)."]}}